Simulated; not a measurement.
{"formula": "Ca3WO6", "space_group": "R-3", "property": "point defect", "of": {"defect": "Ca vacancy"}, "method": {"name": "HSE06 supercell at one k-point, with the atoms held where r²SCAN left them after a search in PBEsol, and corrected for its size", "program": "VASP 6.6.1, with our DFT code for the band gap and the permittivities, and pydefect 0.10.1 for the correction", "known_error": "This sort of defect wasn't checked systematically, but donors' levels deeper than 0.1 eV were 0.3 eV from measured ones on average, and anion vacancies' 0.5 eV; it binds localised holes less deeply than our study in r²SCAN, by up to 2 eV in the widest gaps."}, "notes": ["Charges from +4 to −2 were calculated, in a supercell of 80 atoms whose images lie 11.0 Å apart. There, at one mean-value k-point, away from Γ, VASP relaxed 56 defect structures with PBEsol, and then, with r²SCAN, the best at each charge that the defect held. A relaxation stops, often at its first step in the second functional, once it is predicted to gain under 4 meV more in the first or 8 meV in the second, and that gain is counted. One that runs out of steps may have up to 50 meV left. The size correction (after Kumagai and Oba) uses a static permittivity of 12.3 to 14.2 by axis.", "At a charge of 0 or above, the vacancy's holes can bond the anions around it in many ways. So further starting structures brought those anions together, or moved one towards the empty site. The most promising new structures, if any, were also relaxed in r²SCAN, and count where it finds them clearly lower. A still lower one isn't ruled out.", "Only the nearest neighbours are listed, so longer bonds may be left out.", "The remaining notes are on the crystal's structure and ground state.", "In a wide-gap oxide of Ti, V, Nb, Ta, Mo or W, the gap in r²SCAN is typically 0 to 15% below the measured edge of absorption, by our tests."], "caution": "Some of these results are doubtful; see the notes after them.", "values": {"host_band_gap_eV": 4.88, "stable_charges": null, "transition_levels": [{"charges": "+3/+1", "above_valence_band_eV": 0.88, "below_conduction_band_eV": 3.99}, {"charges": "+1/-2", "above_valence_band_eV": null, "below_conduction_band_eV": null}]}, "structure": {"cell": {"a": 9.358, "c": 10.968}, "sites": [["Ca", "18f", 0.0415, 0.2697, 0.2057], ["W", "3a", 0, 0, 0], ["W", "3b", 0, 0, 0.5], ["O", "18f", 0.0261, 0.1773, 0.896], ["O", "18f", 0.0275, 0.1852, 0.4039]], "relaxed_in": "r²SCAN", "starting_structure": "a calculated one from the Alexandria database"}, "ground_state": {"method": "r²SCAN", "program": "our DFT code", "energy_above_hull_meV_per_atom": 0, "magnetic_order": "none"}, "notes_on_the_results": {"notes": ["VASP then ran HSE06 on seven of the defect's structures and on the perfect cell, with the atoms held. Those are the states that were stable in r²SCAN or might become so, and the hybrid hasn't tested any other charge. The valence-band top is the perfect cell's highest level, moved by r²SCAN's step from its k-point to the true top, and the gap of 4.9 eV is HSE06's by our DFT code. These values leave out spin–orbit coupling, which narrows the ground state's gap by 0.07 eV.", "The study in r²SCAN has these doubts. The closed shell at a charge of 0 came out unstable beside a stable open one, from whose structure it wasn't started. So a lower form or spin of it may have been missed, and its energy and levels aren't settled. With the Fermi level at the valence-band top, W on Ca's site and a distant vacancy of W together cost 1.6 eV less, so there this vacancy may turn into such a pair. By this method a hole also traps itself in the perfect crystal, by 0.87 eV, so no more than the rest of its depth binds it to the defect. The hybrid ran only on its structures, so a level beside a charge of 0 isn't settled here either.", "As the Fermi level rises through the gap, the defect's charge seems to go from +3 to +1, then −2. (+3/+1) lies 0.88 eV above the valence-band top and 3.99 eV below the conduction-band bottom. It takes more than one electron at once (negative U), and there the charge +2 lies 0.11 eV higher. (+1/−2) isn't settled, and came out 1.67 eV above the valence-band top and 3.21 eV below the conduction-band bottom. It takes more than one electron at once (negative U), and there the charge 0 lies 0.54 eV higher and −1 lies 0.12 eV higher.", "Counting from the valence-band top, the study from r²SCAN's energies, in the same gap, has (+3/+2) at 0.65 eV; (+2/+1) at 0.95 eV; (+1/−1) unsettled at 1.31 eV; (−1/−2) at 1.94 eV. That study's energy at a charge of −1 isn't plain r²SCAN's, whose self-interaction tends to spread a carrier. The trapped hole's energy is taken from its orbital, as calculated in the same structure without that carrier. Not all of that study's levels are settled.", "At a charge of −2, its 6 nearest O (at first 2.29 to 2.44 Å away) move by 0.1 to 0.3 Å outwards. At a charge of +1, with one unpaired electron and 95% of the atoms' spin on two O, one O atom nearby moves 1.7 Å, and then has 1 O at 1.36 Å. At a charge of +3, with one unpaired electron and 95% of the atoms' spin on three O, one O atom nearby moves 2.3 Å, into the empty site, and then has 2 O at 1.34 to 1.38 Å.", "At a charge of +1, HSE06 leaves a force of 2.1 eV/Å, net of any in the perfect cell, on an atom, so that state might gain up to some tenths of an eV by relaxing. With self-interaction taken out, the study in r²SCAN traps a hole 1.94 eV from the valence-band top, at a charge of −1. Methods can differ by half an eV or more on such a carrier, even on one structure.", "In the study in r²SCAN, the last hole at a charge of +3 is bound hardly more deeply, if at all, than one that traps itself in the perfect crystal, which gains 0.87 eV with its self-interaction avoided. So it may belong or pass to the host, and that charge may not be stable. In such a compound of W, HSE06's gap may be too wide as well as too narrow, and the levels' depths err with it."]}, "run_times": {"this_property": ["Our DFT code, r²SCAN single point (20 atoms, 54 k-points): 12 s on 4 vCPUs (AMD EPYC).", "Our DFT code, HSE06 single point with band energies (20 atoms, 3×3×3 k-mesh, bands at 2 k-points): 48 s on 16 vCPUs (AMD EPYC).", "Our DFT code, r²SCAN single point with band energies (20 atoms, 81 k-points, bands at 4 k-points): 12 s on 4 vCPUs (AMD EPYC).", "Our DFT code, r²SCAN DFPT Γ-point phonons, permittivity and Born charges with their ground state (20 atoms, 54 k-points, further k-points of its own for the field's response): 42 s on 16 vCPUs (AMD EPYC).", "pydefect, finite-size charge corrections, 64 runs: 2 to 4 s each on 4 vCPUs, summing to 2.5 min.", "Its runs, timed or not, include those on the perfect crystal, and the semilocal search for the defect's structures."]}}